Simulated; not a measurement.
{"formula": "Pa2ScB6C3", "space_group": "P6/mmm", "property": "electric field gradients and quadrupole couplings", "method": {"name": "r²SCAN", "program": "dft", "known_error": "In our tests on 74 crystals, none a known magnet or with a U, 83 quadrupole couplings lay typically 10% from the measured ones, but small ones can be far off, and in four salts with nearly degenerate d orbitals Fe's Mössbauer splittings were mostly 1.6 to 3 times too large."}, "notes": ["The gradients are for atoms at rest. Vzz is the tensor's principal value of largest size. A coupling is the size of eQVzz/h, for the isotope's tabulated quadrupole moment Q (Stone, IAEA, INDC(NDS)-0833, 2021).", "Spin–orbit coupling is left out, which can move the gradients at and beside Pa. In our tests it moved some heavy elements' by next to nothing, and Bi's in Bi₂Se₃ by over half.", "The gradients are those of the magnetic state, whose order, uneven filling of the orbitals or slight distortion can give a site a gradient or an asymmetry that the structure's symmetry forbids. Where it makes a site's atoms differ, the largest is given. An NQR line leaves out the hyperfine field of that order, which would split it.", "The remaining notes are on the crystal's structure and ground state.", "Few compounds of Pa have been made, so a missing competing phase is likelier than usual.", "DFT can miss strong correlation in the 5f bands of protactinium, so the real states at the Fermi level may be quite different."], "caution": "Some of these results are doubtful; see the notes after them.", "structure": {"cell": {"a": 6.53, "c": 3.461}, "sites": [["Pa", "2c", "1/3", "2/3", 0], ["Sc", "1a", 0, 0, 0], ["B", "6k", 0.2704, 0, 0.5], ["C", "3g", 0.5, 0, 0.5]], "relaxed_in": "r²SCAN", "starting_structure": "a guess, made by putting other elements into another crystal's structure, and relaxing or resizing it with learned potentials"}, "values": {"sites": {"Pa": {"Vzz_1e21_V_per_m2": null}, "Sc": {"Vzz_1e21_V_per_m2": 0.62, "asymmetry": 0.0, "isotope": "45Sc", "quadrupole_coupling_size_MHz": 3.28, "highest_NQR_line_MHz": 0.704}, "B": {"Vzz_1e21_V_per_m2": 1.01, "asymmetry": 0.52, "Vzz_axis": "along c", "isotope": "11B", "quadrupole_coupling_size_MHz": 0.995, "highest_NQR_line_MHz": 0.519}, "C": {"Vzz_1e21_V_per_m2": -1.82, "asymmetry": 0.62}}}, "ground_state": {"method": "r²SCAN", "program": "dft", "energy_above_hull_meV_per_atom": 0, "magnetic_order": "ferromagnetic", "kind_of_order_is_decided_in_this_method": false}, "notes_on_the_results": {"notes": ["In 10²¹ V/m², Vzz comes out as −9.37 (asymmetry 0.00) at Pa. That isn't given as a value, since the f shell may be partly filled, and this calculation can't be relied on for which of its orbitals are filled.", "By Löwdin's projections, B's p orbital along the axis of Vzz holds 0.81 electrons, and the two across it 0.85 each on average. These counts move charge from anions to cations, so they compare only between sites with like neighbours, and to about 0.03 electron. In our tests an imbalance of under 0.2 electron followed the gradient poorly.", "At Sc and C, a coarser mesh of k-points may change the gradient by up to a quarter, or by 0.04 × 10²¹ V/m² where it is small.", "The remaining notes are on the crystal's structure and ground state.", "The magnetic order is undecided, since the lowest states are too close to rank with confidence. DFT often gives a metal weak moments that the real one lacks, so this one's may not be real.", "The moments vanish in a run with spin–orbit coupling, so the magnetic order that is given may exist only without it."]}, "run_times": {"this_property": ["r²SCAN single point with electric field gradients, 2 runs (12 atoms, spin-polarised): 20 s (896 k-points) and 32 s (1,800 k-points) on 16 vCPUs (AMD EPYC).", "r²SCAN single point (12 atoms, 896 k-points, spin-polarised): 25 s on 16 vCPUs (AMD EPYC).", "Together these used 21 vCPU-minutes."]}}